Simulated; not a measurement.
{"material": "amorphous SiO₂/largely crystalline HfO₂ with an oxide layer of 75% Mg and 25% B", "family": "dipole layers between amorphous silica and largely crystalline hafnia", "design": {"dopant": "Mg", "codopant": "B", "share": 25}, "added_cations_1e14_per_cm2": {"B": 1.81, "Mg": 5.44}, "method": "Learned potentials made this structure. NEP89 quenched the two films, and PET-MAD relaxed them, and then, with every mass set to 25 u, melted the middle of the stack at 5000 K, held it at 3200 K for 4.5 ps, cooled it to 1400 K in 9 ps and then to 100 K, and relaxed it. r²SCAN at 500 eV (PAW, Γ point, dipole correction) then relaxed it for up to 12 steps, towards 0.12 eV/Å. Atoms tagged 0 stayed where the potentials put them, and those tagged 2 moved as one body. The undoped stacks' and crystalline oxides' values were calculated beforehand in the DFT code, with the same PAW files. A threshold shift is the vacuum step of a blank, which is the same stack with a layer of HfO₂, less this stack's.", "check_against_measurements": "This method missed its check: for six elements, differences between mean shifts were 0.32 V off, where 0.25 was allowed and predicting no change gives 0.44. That supports a large change's direction, and not its size. The other quantities are unchecked.", "limits": "There is no silicon channel, gate metal or fixed charge, and the layer was put at the interface by hand. The potentials have no explicit long-range electrostatics. PET-MAD's energies favour large dipoles more than r²SCAN's do, so it probably exaggerates differences between layers. The slab's free faces can set its gap. The melt's height is fixed by an assumed volume for each oxide, which the added thickness mostly repeats.", "note": "This is one small glass. Its step scatters from glass to glass by 0.6 to 1.2 V, depending on the layer, so only the mean of many is a prediction. A state's shares are as the DFT code divides it among the atoms, and another division would give other shares.", "zero_of_the_shifts": "The blank only adds HfO₂ to HfO₂, which should shift nothing, yet its vacuum step lies 0.26 ± 0.05 V from that of the stack with no layer, for an unknown cause. So the zero of these shifts is unsure by about that much, and those from the blank were mostly more negative than the measured ones. This layer's mean shift is negative from the blank and positive from the stack with no layer, so the calculation doesn't show which way it moves a threshold.", "threshold_shift_of_all_cells_V": {"mean": -0.248, "standard_error": 0.075, "cells": 127, "mean_from_the_stack_with_no_layer": 0.017}, "r2SCAN": {"vacuum_step_hafnia_less_silica_eV": -3.094, "slab_gap_eV": 2.38, "highest_filled_state_shares": {"O": 0.95, "Si": 0.04, "Hf": 0.0, "B": 0.0, "Mg": 0.01}, "lowest_empty_state_shares": {"O": 0.4, "Si": 0.0, "Hf": 0.6, "B": 0.0, "Mg": 0.0}, "threshold_shift_V": 1.711, "largest_force_left_eV_per_angstrom": 0.098, "dopants": {"B": {"effective_coordination_number": 2.81, "oxygen_bond_angstrom": 1.37, "share_of_its_oxygens_on_Si": 0.33, "share_of_its_oxygens_on_Hf": 0.17}, "Mg": {"effective_coordination_number": 4.06, "oxygen_bond_angstrom": 1.983, "share_of_its_oxygens_on_Si": 0.67, "share_of_its_oxygens_on_Hf": 0.17}}, "Si_O_Si_bridges": 41, "oxygens_on_one_Si": 14, "O_O_bonds": 0}, "structure_from_the_learned_potentials": {"cell_angstrom": [10.5, 10.5, 28.0], "elements": "O O O O O O O O Si O Si O O O Si O Si O O Si O Si O O Si Si Si O O O Si O O O Si O Si O O O Si O O O O O O O O Si Si Si Si O Si O O O O Si O O Si O Si O Si O O O Si Si Hf O O Hf Hf O O O O Hf O O O O O Hf O Hf O O O O Hf O O Hf O Hf O Hf O O O O O O Hf O O O O Hf Hf Hf O Hf O O Hf O O O Hf O Hf O O O Hf Hf O O Hf O Hf O O O Hf O Hf O B O Mg O O O Mg Mg Mg Mg Mg O O O B O O", "tags": "00101010110110110010100000011110010101010110100010100010111100111010101121212222121221211112112121121212221122221211212211212212212211211112121111111111111111111", "positions_angstrom": [[5.346, 7.885, 5.464], [6.791, 5.822, 5.865], [9.523, 0.498, 9.741], [0.037, 2.566, 6.68], [4.993, 5.897, 11.007], [3.437, 4.273, 8.099], [7.447, 5.225, 11.957], [1.665, 0.792, 5.712], [3.93, 1.084, 12.863], [4.696, 1.61, 14.257], [1.586, 2.216, 6.474], [6.994, 4.791, 9.492], [1.404, 9.665, 10.145], [2.336, 8.826, 7.21], [7.887, 0.551, 9.524], [3.005, 2.375, 12.425], [7.77, 0.373, 6.313], [4.191, 5.452, 5.84], [8.459, 7.616, 11.328], [1.474, 7.513, 7.687], [6.94, 1.787, 9.98], [8.383, 5.905, 6.134], [7.542, 0.557, 7.908], [5.347, 9.317, 7.66], [9.937, 8.491, 5.924], [5.214, 8.133, 8.775], [2.143, 9.734, 5.849], [1.966, 3.4, 10.153], [6.028, 8.33, 12.272], [3.927, 8.512, 9.731], [0.17, 0.028, 10.839], [5.153, 6.782, 7.86], [8.458, 3.424, 7.999], [0.808, 3.54, 12.748], [2.932, 2.97, 8.914], [5.035, 0.914, 11.682], [5.375, 6.476, 6.262], [8.547, 8.694, 14.607], [8.534, 5.994, 7.759], [2.505, 7.805, 11.785], [9.028, 3.075, 6.501], [5.646, 3.442, 11.412], [9.432, 5.262, 10.151], [8.937, 9.77, 6.014], [10.248, 9.793, 12.208], [9.098, 7.178, 5.387], [3.725, 9.862, 5.408], [1.899, 6.135, 6.907], [0.847, 1.398, 11.32], [8.52, 4.809, 8.869], [7.026, 8.458, 11.068], [2.922, 4.879, 6.668], [5.168, 9.394, 6.032], [10.449, 7.977, 7.378], [8.429, 9.67, 15.795], [0.84, 8.941, 5.145], [6.519, 7.878, 9.634], [7.441, 9.94, 10.602], [9.679, 9.383, 16.916], [1.637, 2.752, 11.624], [6.382, 10.398, 5.599], [2.355, 1.893, 7.86], [2.38, 8.376, 10.25], [4.273, 2.237, 9.511], [4.374, 2.802, 15.289], [8.192, 1.866, 5.804], [5.469, 2.066, 10.613], [2.261, 3.598, 5.876], [1.71, 7.266, 9.26], [8.988, 4.465, 5.649], [8.788, 5.999, 11.501], [6.191, 4.886, 10.919], [4.089, 2.47, 22.43], [9.517, 2.462, 16.818], [2.8, 4.223, 22.8], [5.66, 7.709, 17.613], [1.423, 4.221, 21.33], [0.301, 9.472, 21.034], [8.081, 5.965, 20.839], [8.075, 9.466, 20.839], [3.012, 3.59, 15.04], [4.085, 9.47, 22.431], [0.591, 4.465, 15.323], [5.554, 5.97, 21.032], [5.239, 7.72, 22.851], [7.007, 4.299, 19.181], [2.827, 9.47, 20.847], [5.821, 4.414, 17.39], [3.004, 10.35, 13.175], [0.424, 4.312, 17.288], [5.544, 3.886, 15.523], [8.045, 7.718, 22.792], [9.499, 0.725, 18.726], [3.054, 6.711, 13.745], [1.422, 7.722, 21.332], [9.787, 6.09, 17.218], [2.794, 0.72, 22.802], [3.103, 9.492, 18.745], [1.708, 7.672, 19.174], [4.091, 5.97, 22.428], [0.835, 0.86, 15.227], [6.674, 4.221, 21.325], [4.614, 9.44, 17.216], [10.486, 7.722, 22.855], [5.241, 4.22, 22.852], [2.797, 7.723, 22.803], [1.555, 2.515, 17.309], [1.728, 4.304, 19.121], [9.334, 9.47, 22.423], [2.831, 5.974, 20.847], [0.303, 2.472, 21.034], [5.55, 9.472, 21.035], [4.27, 0.767, 18.988], [9.336, 2.471, 22.424], [5.657, 0.709, 17.551], [0.569, 0.709, 17.188], [5.237, 0.721, 22.855], [3.005, 2.46, 18.7], [8.044, 0.722, 22.788], [10.484, 0.721, 22.852], [0.486, 7.71, 17.561], [7.179, 9.43, 16.974], [8.047, 4.223, 22.801], [6.963, 7.816, 19.166], [6.667, 0.722, 21.323], [8.078, 2.479, 20.84], [8.407, 9.505, 18.787], [0.306, 5.973, 21.039], [10.488, 4.219, 22.854], [1.748, 0.694, 19.116], [1.42, 0.721, 21.33], [9.335, 5.969, 22.426], [1.709, 9.419, 17.256], [1.83, 6.076, 17.091], [6.67, 7.722, 21.322], [4.229, 7.717, 19.044], [3.114, 5.936, 18.705], [6.786, 2.463, 17.423], [9.531, 7.814, 19.004], [2.829, 2.468, 20.848], [8.402, 5.96, 18.739], [5.551, 2.472, 21.034], [8.326, 2.467, 18.698], [9.471, 4.147, 18.784], [8.922, 2.066, 15.54], [6.952, 0.576, 19.158], [4.504, 7.171, 12.292], [4.238, 2.043, 16.821], [8.324, 0.78, 15.618], [1.087, 8.094, 13.803], [1.329, 2.705, 14.532], [9.645, 8.102, 13.082], [2.383, 5.451, 15.067], [1.181, 10.1, 13.658], [9.851, 4.39, 13.733], [9.77, 6.064, 12.77], [4.238, 4.126, 18.681], [8.976, 2.83, 14.499], [2.143, 7.546, 13.162], [4.523, 6.108, 17.138], [7.032, 6.078, 17.252]]}, "structure_after_r2SCAN": {"cell_angstrom": [10.5, 10.5, 28.0], "elements": "O O O O O O O O Si O Si O O O Si O Si O O Si O Si O O Si Si Si O O O Si O O O Si O Si O O O Si O O O O O O O O Si Si Si Si O Si O O O O Si O O Si O Si O Si O O O Si Si Hf O O Hf Hf O O O O Hf O O O O O Hf O Hf O O O O Hf O O Hf O Hf O Hf O O O O O O Hf O O O O Hf Hf Hf O Hf O O Hf O O O Hf O Hf O O O Hf Hf O O Hf O Hf O O O Hf O Hf O B O Mg O O O Mg Mg Mg Mg Mg O O O B O O", "tags": "00101010110110110010100000011110010101010110100010100010111100111010101121212222121221211112112121121212221122221211212211212212212211211112121111111111111111111", "positions_angstrom": [[5.346, 7.885, 5.464], [6.791, 5.822, 5.865], [9.639, 0.725, 9.661], [0.037, 2.566, 6.68], [5.057, 5.984, 11.091], [3.437, 4.273, 8.099], [7.539, 5.336, 11.958], [1.665, 0.792, 5.712], [4.156, 1.1, 12.776], [5.038, 1.74, 14.038], [1.586, 2.216, 6.474], [7.011, 4.839, 9.522], [1.488, 9.801, 9.911], [2.336, 8.826, 7.21], [7.986, 0.668, 9.47], [3.101, 2.36, 12.455], [7.77, 0.373, 6.313], [4.191, 5.452, 5.84], [8.573, 7.667, 11.181], [1.474, 7.513, 7.687], [7.045, 1.899, 9.938], [8.383, 5.905, 6.134], [7.542, 0.557, 7.908], [5.347, 9.317, 7.66], [9.937, 8.491, 5.924], [5.214, 8.133, 8.775], [2.143, 9.734, 5.849], [1.965, 3.392, 10.124], [6.218, 8.499, 12.238], [3.96, 8.501, 9.78], [0.268, 0.107, 10.676], [5.153, 6.782, 7.86], [8.458, 3.424, 7.999], [0.983, 3.643, 12.624], [2.932, 2.97, 8.914], [5.155, 0.946, 11.527], [5.375, 6.476, 6.262], [8.808, 8.928, 14.332], [8.534, 5.994, 7.759], [2.406, 8.031, 11.74], [9.028, 3.075, 6.501], [5.715, 3.503, 11.42], [9.484, 5.239, 10.117], [8.937, 9.77, 6.014], [10.392, 9.781, 11.992], [9.098, 7.178, 5.387], [3.725, 9.862, 5.408], [1.899, 6.135, 6.907], [1.028, 1.334, 11.422], [8.52, 4.809, 8.869], [7.172, 8.558, 10.992], [2.922, 4.879, 6.668], [5.168, 9.394, 6.032], [10.449, 7.977, 7.378], [8.879, 9.968, 15.457], [0.84, 8.941, 5.145], [6.54, 7.965, 9.622], [7.649, 10.017, 10.528], [10.198, 9.696, 16.493], [1.755, 2.751, 11.581], [6.382, 10.398, 5.599], [2.355, 1.893, 7.86], [2.371, 8.463, 10.172], [4.311, 2.307, 9.503], [4.899, 3.066, 14.941], [8.192, 1.866, 5.804], [5.565, 2.17, 10.536], [2.261, 3.598, 5.876], [1.7, 7.295, 9.27], [8.988, 4.465, 5.649], [8.876, 6.064, 11.422], [6.252, 4.974, 10.969], [4.737, 2.782, 22.024], [10.039, 2.704, 16.501], [3.448, 4.535, 22.394], [6.238, 8.022, 17.201], [2.072, 4.534, 20.925], [0.95, 9.784, 20.628], [8.729, 6.277, 20.434], [8.724, 9.779, 20.433], [3.566, 3.904, 14.733], [4.734, 9.782, 22.025], [1.104, 4.696, 15.033], [6.203, 6.283, 20.627], [5.888, 8.032, 22.446], [7.593, 4.618, 18.772], [3.476, 9.782, 20.442], [6.408, 4.721, 16.952], [3.301, 10.332, 13.144], [0.997, 4.595, 16.983], [6.11, 4.108, 15.109], [8.694, 8.03, 22.386], [10.095, 1.009, 18.388], [3.338, 7.13, 13.652], [2.071, 8.035, 20.926], [10.366, 6.377, 16.826], [3.443, 1.032, 22.396], [3.68, 9.795, 18.323], [2.317, 7.981, 18.739], [4.74, 6.282, 22.022], [1.218, 1.173, 14.874], [7.323, 4.533, 20.92], [5.164, 9.754, 16.836], [11.134, 8.034, 22.45], [5.89, 4.532, 22.447], [3.446, 8.035, 22.398], [2.118, 2.798, 16.931], [2.344, 4.602, 18.743], [9.982, 9.782, 22.017], [3.48, 6.286, 20.441], [0.952, 2.784, 20.628], [6.198, 9.784, 20.63], [4.875, 1.068, 18.626], [9.984, 2.783, 22.018], [6.231, 1.008, 17.18], [1.098, 1.01, 16.821], [5.886, 1.033, 22.449], [3.609, 2.757, 18.291], [8.692, 1.035, 22.382], [11.133, 1.033, 22.446], [1.077, 8.011, 17.086], [7.698, 9.744, 16.675], [8.695, 4.535, 22.395], [7.572, 8.099, 18.767], [7.316, 1.034, 20.917], [8.726, 2.791, 20.434], [9.009, 9.801, 18.396], [0.955, 6.285, 20.633], [11.137, 4.531, 22.448], [2.36, 1.002, 18.736], [2.069, 1.034, 20.924], [9.984, 6.281, 22.02], [2.252, 9.744, 16.866], [2.399, 6.342, 16.72], [7.318, 8.034, 20.916], [4.844, 8.017, 18.648], [3.724, 6.249, 18.291], [7.342, 2.77, 17.054], [10.155, 8.13, 18.568], [3.478, 2.78, 20.442], [8.984, 6.287, 18.317], [6.2, 2.784, 20.629], [8.89, 2.767, 18.314], [10.048, 4.454, 18.436], [9.272, 2.391, 15.291], [7.556, 0.9, 18.776], [4.608, 7.5, 12.098], [4.794, 2.362, 16.498], [8.756, 1.068, 15.292], [1.251, 8.332, 13.88], [1.911, 2.959, 14.258], [9.868, 8.172, 12.904], [2.871, 5.702, 14.8], [1.373, 10.356, 13.338], [10.181, 4.607, 13.629], [9.935, 6.199, 12.627], [4.836, 4.44, 18.261], [9.065, 3.274, 14.383], [2.297, 7.852, 13.15], [5.102, 6.417, 16.719], [7.614, 6.384, 16.834]]}, "run_times": ["melt and quench of 2 cells with the learned potential PET-MAD, 64 runs (161 atoms): 2,740 to 5,607 s each on 4 vCPUs (AMD EPYC, Intel Xeon).", "r²SCAN relaxation, 128 runs (161 atoms): 110 to 922 s each on 16 vCPUs (AMD EPYC, Intel Xeon).", "HSE06 single point, 4 runs (161 atoms): 529 to 701 s each on 16 vCPUs (AMD EPYC, Intel Xeon)."]}